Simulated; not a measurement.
{"formula": "Na3In(PO4)2", "space_group": "C2/m", "property": "Bader charges", "method": {"name": "r²SCAN, with Bader's analysis of the density", "program": "our DFT code", "known_error": "In our tests on over 100 crystals, our DFT code's and VASP's mean charges of an element differed by 0.01 e in the median, and by about 0.3 e at most, in perchlorates, where our DFT code's match a calculation with all the electrons."}, "notes": ["Sites are numbered by element in the order of the structure's list, and are given only where an element's atoms differ by 0.05 e or more.", "A Bader charge is not an oxidation state: in a salt it's usually smaller, and in an alloy it also counts how the atoms share the space.", "Our own script averages the atoms' charges, and gives any maximum of the density on a bond between two like atoms of a non-metal or metalloid to those atoms.", "The remaining notes are on the crystal's structure and ground state.", "The gap in r²SCAN is typically 20 to 30% too narrow, by our tests."], "values": {"mean_charges_e": {"Na": 0.89, "In": 2.09, "P": 3.86, "O": -1.56}, "charges_of_unlike_sites_e": {"O1": -1.54, "O2": -1.6, "O3": -1.55}, "mean_basin_volumes_Å3": {"Na": 8.3, "In": 11.4, "P": 2.8, "O": 15.5}}, "structure": {"cell": {"a": 8.635, "b": 5.466, "c": 7.023, "beta": 90.14}, "sites": [["Na", "2a", 0, 0, 0], ["Na", "4i", 0.3104, 0, 0.7854], ["In", "2c", 0, 0, 0.5], ["P", "4i", 0.3469, 0, 0.2775], ["O", "4i", 0.2454, 0, 0.4571], ["O", "4i", 0.2493, 0, 0.099], ["O", "8j", 0.0452, 0.2701, 0.7213]], "relaxed_in": "r²SCAN", "starting_structure": "a calculated one from the Materials Project"}, "ground_state": {"method": "r²SCAN", "program": "our DFT code", "energy_above_hull_meV_per_atom": 0, "magnetic_order": "none"}, "run_times": {"this_property": ["Our DFT code, r²SCAN single point with Bader charges (14 atoms, 240 k-points): 25 s on 4 vCPUs (AMD EPYC)."]}}